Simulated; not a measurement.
{"formula": "Mo2PtC", "space_group": "P-3m1", "property": "orbital make-up of the electronic states", "method": {"name": "r²SCAN, with Löwdin's projections of the states", "program": "our DFT code", "known_error": "In our tests on 61 crystals, our DFT code and VASP agreed within 0.05 eV on a centre and 1 point on a share nine times in ten, but another choice of orbitals often changes a share by 10 to 60% of itself, and typically moves a centre by 0.1 eV, or by 0.3 for an early metal's d and 0.7 for a metal's p."}, "notes": ["Our DFT code projects the states on free atoms' orbitals, made orthogonal by Löwdin's method, and our own script averages over energy, so counts and shares are approximate.", "A shell's centre is the mean energy of the middle 80% of its filled states, over all its element's atoms, and its marks are the means around their 10% and 90% points. Its count includes its share of the bonds, so a formally empty shell has one too.", "Energies are from the Fermi level, and states are counted down to −12 eV, or −17 for Mo 4d and C 2p. A shell may have gaps between its marks, so its centre is a mean and needn't be a level. Weight in a distant band can pull a mark far out, and the centre too.", "Densities of states are of both spins, and are converged to about 5%, except beside narrow peaks and in dips. Those at the Fermi level are averaged over about 0.1 eV, so beside a steep edge they take in its tail.", "The rest of the states lies in shells that aren't named, such as most elements' outer s, or in no orbital, as between the atoms. Most metals' empty p shells aren't projected on, so their neighbours' counts and shares take in part of that weight.", "These states are calculated without spin–orbit coupling, which would split Pt 5d."], "structure": {"cell": {"a": 2.915, "c": 7.039}, "sites": [["Mo", "2d", "1/3", "2/3", 0.3192], ["Pt", "1a", 0, 0, 0], ["C", "1b", 0, 0, 0.5]], "relaxed_in": "r²SCAN", "starting_structure": "a calculated one from the Alexandria database"}, "values": {"filled_shells": {"Mo 4d": {"electrons_per_atom": 5.1, "centre_eV": -3.63, "lower_mark_eV": -7.8, "upper_mark_eV": -0.7}, "Pt 5d": {"electrons_per_atom": 8.8, "centre_eV": -3.96, "lower_mark_eV": -5.8, "upper_mark_eV": -1.5}, "C 2p": {"electrons_per_atom": 3.1, "centre_eV": -5.6, "lower_mark_eV": -7.3, "upper_mark_eV": -3.0}}, "states_at_the_fermi_level_per_eV_per_atom": 0.71, "mean_states_per_eV_per_atom_in_ranges_from_the_fermi_level": {"−1.5 to 0 eV": 0.66, "−0.3 to 0 eV": 0.55, "0 to 0.3 eV": 0.84, "0 to 1.5 eV": 0.71}, "shares_at_the_fermi_level_percent": {"Mo 4d": 68, "Pt 5d": 20, "C 2p": 5, "the rest": 7}, "states_at_the_fermi_level_per_eV_per_atom_of_its_element": {"Mo 4d": 0.97, "Pt 5d": 0.57, "C 2p": 0.14}}, "ground_state": {"method": "r²SCAN", "program": "our DFT code", "energy_above_hull_meV_per_atom": 109, "magnetic_order": "none"}, "notes_on_the_results": {"notes": ["Within 1.5 eV of the Fermi level the density of states, per eV and atom and averaged over about 0.1 eV, is highest (0.94) at −1.10 eV. Within 1.5 eV of the Fermi level it is lowest (0.50) at −0.25 eV."]}, "run_times": {"this_property": ["Our DFT code, r²SCAN single point with density of states (4 atoms, 980 k-points, 6,760-point k-mesh for the density of states): 16 s on 4 vCPUs (AMD EPYC)."]}}